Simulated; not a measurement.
{"material": "Zn0.67Mg0.33O with La on 12.5% of the cation sites and compensating vacancies on 6.25% of the cation sites, stress-free", "series": ["Zn0.67Mg0.33O with 6 X on cation sites and 3 cation vacancies, in a cell of 48 formula units, stress-free: the element X changes", "Zn0.67Mg0.33O with 2n La on cation sites and n cation vacancies, in a cell of 48 formula units, stress-free: the number n changes"], "method": "Plane-wave PAW DFT in our DFT code, with static nuclei, in a neutral periodic cell of 48 formula units, Zn23Mg16La6O48. Structures were searched with the learned potential PET-MAD, which also proposed the steps, and relaxed on r²SCAN+rVV10's forces at the k-point (¼, ¼, ¼). Values in r²SCAN, PBEsol and LDA are each relaxed again in that functional, on its own lattice, and HSE06's are single points on the r²SCAN+rVV10 structures. Energies, gaps and charges are taken on four k-points that include Γ, after a search for lower electronic states, which also tries spin in the main method, and in the others if the gap is narrow. A gap is between the last filled and the first empty level there, a defect's included. The smooth cutoff is centred at 570 eV, or 510 eV in HSE06. The cell's size and c/a are free, and it keeps its hexagonal shape. The cations are in one fixed quasi-random arrangement. Coordinations are Hoppe's effective ones, with their weighted bond lengths. The dopants' and vacancies' sites aren't searched again in the reversed state, so it can differ in energy.", "known_errors": ["The checks against measurements give mean differences, for r²SCAN+rVV10 unless another method is named. Our marks were set beforehand. A value's is in brackets, and changes between compositions or stresses have to be within 50% of their size, with 80% going the right way.", "The polarisation, against the remanent one of AlScN, AlBN, AlYN, AlGdN, GaScN and ZnMgO films: 7% off on 15 values (mark 10%); the changes are 37% off; 6 of 6 go the right way. This met our marks.", "The steepest slope of a uniform reversal's energy against its polarisation, in stress-free cells, against alloy films' coercive fields: 4.0 times as large on 9 values (mark 50%). This missed our marks. In clamped AlScN it's 6 times. Films switch by nuclei and moving walls.", "That slope's relative changes, against those of coercive fields: the changes are 39% off; 12 of 14 go the right way. This met our marks.", "Barriers have no measured values. Other dopants weren't checked, nor the effects of vacancies.", "VASP's r²SCAN+rVV10 differs by 1% on 6 barriers (of 228 meV per formula unit on average).", "In undoped crystals, on 24 barriers (of 409 meV per formula unit on average), the differences from the RPA are 3% for r²SCAN+rVV10, 4% for r²SCAN, 8% for PBEsol, 4% for LDA and 2% for HSE06.", "The free path is searched twice, the second time harder, and the lower sound one is kept. ", "Our DFT code warns that the Berry phases' mesh is coarse, but 2×2×4 k-points changed 7 polarisations by 0.2% at most.", "Another quasi-random arrangement of the dopants changed 12 uniform barriers by 4% on average, and 19 meV per formula unit at most."], "starting_state": {"r²SCAN+rVV10": {"a_A": 3.324, "c_A": 5.135, "c_over_a": 1.545, "mean_u": 0.4105, "least_and_most_buckling_of_a_column_A": [-0.05, 0.64], "volume_per_cation_site_A3": 24.57, "by_element": {"Zn": {"coordination": 4.0, "bond_A": 1.974, "bader_charge_e": 1.26}, "Mg": {"coordination": 4.2, "bond_A": 1.992, "bader_charge_e": 1.74}, "La": {"coordination": 4.6, "bond_A": 2.35, "bader_charge_e": 2.07}, "O": {"coordination": 3.6, "bond_A": 2.001, "bader_charge_e": -1.44}}}, "gap_eV": {"r²SCAN+rVV10": 2.13, "HSE06": 3.24}}, "uniform_reversal": {"by the layered hexagonal structure": {"motion": "Each buckled layer flattens, and buckles the other way.", "no_band_to_a_reversed_state": "In r²SCAN+rVV10 the reversed state had 1 of its 24 columns turn back. It ended with a mean buckling of 0.51 Å the reversed way, 2 columns flat, and its atoms 0.28 Å rms sideways from their sites."}}, "run_times": ["one route's r²SCAN+rVV10 relaxations and elastic bands in our DFT code, with starts and steps from PET-MAD (93 atoms): 678 s on 8 vCPUs (AMD EPYC 9755).", "r²SCAN+rVV10 single points in our DFT code, with a search for lower electronic states and Bader charges (93 atoms): 394 s on 8 vCPUs (AMD EPYC 9755).", "the phases, bands and saddle relaxed again in r²SCAN, in our DFT code, with steps from PET-MAD (93 atoms): 208 s on 8 vCPUs (AMD EPYC 9755).", "r²SCAN single points in our DFT code, with a search for lower electronic states (93 atoms): 108 s on 8 vCPUs (AMD EPYC 9755).", "the phases, bands and saddle relaxed again in PBEsol, in our DFT code, with steps from PET-MAD (93 atoms): 190 s on 8 vCPUs (AMD EPYC 9755).", "PBEsol single points in our DFT code, with a search for lower electronic states (93 atoms): 71 s on 8 vCPUs (AMD EPYC 9755).", "the phases, bands and saddle relaxed again in LDA, in our DFT code, with steps from PET-MAD (93 atoms): 221 s on 8 vCPUs (AMD EPYC 9755).", "LDA single points in our DFT code, with a search for lower electronic states (93 atoms): 72 s on 8 vCPUs (AMD EPYC 9755).", "HSE06 single points in our DFT code, with a search for lower electronic states (93 atoms): 30 s on one H100."]}